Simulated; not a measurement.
{"formula": "Dy3FeGaS7", "space_group": "P6_3", "property": "infrared spectrum", "method": {"name": "r²SCAN, from the harmonic vibrations at Γ and the Born charges, with those charges from Berry phases, and with the electronic permittivity in HSE06", "program": "our DFT code", "known_error": "In our tests of r²SCAN on 200 measured infrared and Raman lines of 41 crystals, half of the frequencies were within 1.6% and nine in ten within 7%, soft ones worst, but no intensity was compared with a measurement; none of those tests used our PAW files with 4f in the core or was on a magnet."}, "notes": ["In our tests HSE06's electronic permittivity was 5% below the measured one in MnO, and 7 to 25% below PBEsol+U's in four oxides.", "By symmetry, the optical modes are 12E2, seen in Raman spectra alone; 11A + 11E1, seen in both Raman and infrared spectra; and 12B, seen in neither.", "Only a few kinds of bond are examined in naming a mode's motion, so it may also stretch others.", "The magnetic order has less symmetry than the atoms, and the modes are averaged over its domains, so any splitting that it causes is left out.", "The lines are at their harmonic, transverse frequencies. Stability away from Γ wasn't calculated. Intensities are areas, averaged over directions and for a mole of the formula as it's written. A relative one has the largest as 100, and is null where symmetry forbids the line. Brackets give the direction of the field that is absorbed. Only the main shares of the kinetic energy are given.", "The remaining notes are on the crystal's structure and ground state.", "Dy is calculated as trivalent, with its 4f electrons held in the core, so their moment and levels are left out. Its PAW file is pslibrary's, regenerated with an added f projector that was set by agreement with VASP.", "r²SCAN can choose the wrong magnetic order, or give one to a crystal that really has none."], "caution": "The crystal's structure or ground state is in some doubt; see the notes after the results.", "values": {"infrared_active_lines": 22, "strongest_line_cm-1": 198, "its_intensity_km_per_mol": 1864, "total_intensity_km_per_mol": 5277, "highest_polar_longitudinal_frequency_cm-1": 405, "lines": [{"frequency_cm-1": 47, "symmetry": "A (∥ c)", "relative_intensity": 0, "raman_active": true, "kinetic_energy": "Dy 89%"}, {"frequency_cm-1": 68, "symmetry": "E2", "relative_intensity": null, "raman_active": true, "kinetic_energy": "Dy 87%"}, {"frequency_cm-1": 70, "symmetry": "B", "relative_intensity": null, "raman_active": false, "kinetic_energy": "Dy 95%"}, {"frequency_cm-1": 77, "symmetry": "E1 (⊥ c)", "relative_intensity": 0, "raman_active": true, "kinetic_energy": "Dy 92%"}, {"frequency_cm-1": 84, "symmetry": "E2", "relative_intensity": null, "raman_active": true, "kinetic_energy": "Dy 84%"}, {"frequency_cm-1": 86, "symmetry": "B", "relative_intensity": null, "raman_active": false, "kinetic_energy": "Dy 71%, Ga 16%"}, {"frequency_cm-1": 87, "symmetry": "E1 (⊥ c)", "relative_intensity": 1, "raman_active": true, "kinetic_energy": "Dy 75%, Fe 16%"}, {"frequency_cm-1": 88, "symmetry": "E2", "relative_intensity": null, "raman_active": true, "kinetic_energy": "Dy 85%"}, {"frequency_cm-1": 98, "symmetry": "A (∥ c)", "relative_intensity": 0, "raman_active": true, "kinetic_energy": "Fe 63%, S 22%"}, {"frequency_cm-1": 112, "symmetry": "E1 (⊥ c)", "relative_intensity": 1, "raman_active": true, "kinetic_energy": "Ga 44%, S 30%, Fe 21%"}, {"frequency_cm-1": 115, "symmetry": "E2", "relative_intensity": null, "raman_active": true, "kinetic_energy": "Fe 67%, S 15%"}, {"frequency_cm-1": 118, "symmetry": "E2", "relative_intensity": null, "raman_active": true, "kinetic_energy": "Ga 43%, S 22%, Fe 20%"}, {"frequency_cm-1": 125, "symmetry": "E1 (⊥ c)", "relative_intensity": 17, "raman_active": true, "kinetic_energy": "Dy 44%, S 26%, Fe 22%"}, {"frequency_cm-1": 125, "symmetry": "B", "relative_intensity": null, "raman_active": false, "kinetic_energy": "Dy 95%"}, {"frequency_cm-1": 145, "symmetry": "A (∥ c)", "relative_intensity": 2, "raman_active": true, "kinetic_energy": "Dy 40%, Ga 30%, S 25%"}, {"frequency_cm-1": 154, "symmetry": "A (∥ c)", "relative_intensity": 11, "raman_active": true, "kinetic_energy": "Dy 73%, S 16%"}, {"frequency_cm-1": 161, "symmetry": "B", "relative_intensity": null, "raman_active": false, "kinetic_energy": "Fe 48%, Ga 23%, S 22%"}, {"frequency_cm-1": 177, "symmetry": "B", "relative_intensity": null, "raman_active": false, "kinetic_energy": "S 62%, Fe 18%"}, {"frequency_cm-1": 182, "symmetry": "A (∥ c)", "relative_intensity": 18, "raman_active": true, "kinetic_energy": "S 79%"}, {"frequency_cm-1": 186, "symmetry": "B", "relative_intensity": null, "raman_active": false, "kinetic_energy": "S 54%, Dy 19%"}, {"frequency_cm-1": 187, "symmetry": "E1 (⊥ c)", "relative_intensity": 7, "raman_active": true, "kinetic_energy": "S 86%"}, {"frequency_cm-1": 194, "symmetry": "E2", "relative_intensity": null, "raman_active": true, "kinetic_energy": "S 91%"}, {"frequency_cm-1": 197, "symmetry": "A (∥ c)", "relative_intensity": 31, "raman_active": true, "kinetic_energy": "S 77%"}, {"frequency_cm-1": 198, "symmetry": "E1 (⊥ c)", "relative_intensity": 100, "raman_active": true, "kinetic_energy": "S 71%, Fe 19%"}, {"frequency_cm-1": 207, "symmetry": "E2", "relative_intensity": null, "raman_active": true, "kinetic_energy": "S 88%"}, {"frequency_cm-1": 228, "symmetry": "A (∥ c)", "relative_intensity": 4, "raman_active": true, "kinetic_energy": "S 90%"}, {"frequency_cm-1": 229, "symmetry": "E1 (⊥ c)", "relative_intensity": 8, "raman_active": true, "kinetic_energy": "S 91%"}, {"frequency_cm-1": 234, "symmetry": "E2", "relative_intensity": null, "raman_active": true, "kinetic_energy": "S 96%"}, {"frequency_cm-1": 239, "symmetry": "A (∥ c)", "relative_intensity": 16, "raman_active": true, "kinetic_energy": "S 79%, Ga 20%"}, {"frequency_cm-1": 246, "symmetry": "E1 (⊥ c)", "relative_intensity": 3, "raman_active": true, "kinetic_energy": "S 94%"}, {"frequency_cm-1": 246, "symmetry": "B", "relative_intensity": null, "raman_active": false, "kinetic_energy": "S 97%"}, {"frequency_cm-1": 246, "symmetry": "E2", "relative_intensity": null, "raman_active": true, "kinetic_energy": "S 92%"}, {"frequency_cm-1": 257, "symmetry": "B", "relative_intensity": null, "raman_active": false, "kinetic_energy": "S 87%"}, {"frequency_cm-1": 261, "symmetry": "E2", "relative_intensity": null, "raman_active": true, "kinetic_energy": "S 95%"}, {"frequency_cm-1": 262, "symmetry": "E1 (⊥ c)", "relative_intensity": 31, "raman_active": true, "kinetic_energy": "S 91%"}, {"frequency_cm-1": 273, "symmetry": "B", "relative_intensity": null, "raman_active": false, "kinetic_energy": "S 88%"}, {"frequency_cm-1": 284, "symmetry": "E2", "relative_intensity": null, "raman_active": true, "kinetic_energy": "S 98%"}, {"frequency_cm-1": 293, "symmetry": "E1 (⊥ c)", "relative_intensity": 0, "raman_active": true, "kinetic_energy": "S 94%"}, {"frequency_cm-1": 294, "symmetry": "A (∥ c)", "relative_intensity": 4, "raman_active": true, "kinetic_energy": "S 98%"}, {"frequency_cm-1": 298, "symmetry": "B", "relative_intensity": null, "raman_active": false, "kinetic_energy": "S 97%"}, {"frequency_cm-1": 356, "symmetry": "A (∥ c)", "relative_intensity": 2, "raman_active": true, "kinetic_energy": "S 99%", "motion": "stretches Ga–S"}, {"frequency_cm-1": 356, "symmetry": "E1 (⊥ c)", "relative_intensity": 15, "raman_active": true, "kinetic_energy": "S 78%, Ga 21%", "motion": "stretches Ga–S"}, {"frequency_cm-1": 359, "symmetry": "B", "relative_intensity": null, "raman_active": false, "kinetic_energy": "S 98%", "motion": "stretches Ga–S"}, {"frequency_cm-1": 364, "symmetry": "E2", "relative_intensity": null, "raman_active": true, "kinetic_energy": "S 75%, Ga 24%", "motion": "stretches Ga–S"}, {"frequency_cm-1": 390, "symmetry": "B", "relative_intensity": null, "raman_active": false, "kinetic_energy": "S 77%, Ga 23%", "motion": "stretches Ga–S"}, {"frequency_cm-1": 391, "symmetry": "A (∥ c)", "relative_intensity": 11, "raman_active": true, "kinetic_energy": "S 78%, Ga 21%", "motion": "stretches Ga–S"}]}, "structure": {"cell": {"a": 9.6, "c": 6.138}, "sites": [["Dy", "6c", 0.1547, 0.3774, 0], ["Fe", "2a", 0, 0, 0.1722], ["Ga", "2b", "1/3", "2/3", 0.5747], ["S", "2b", "1/3", "2/3", 0.2091], ["S", "6c", 0.0887, 0.5684, 0.7328], ["S", "6c", 0.1031, 0.2383, 0.4124]], "relaxed_in": "r²SCAN", "starting_structure": "a measured one from the Crystallography Open Database"}, "ground_state": {"method": "r²SCAN", "program": "our DFT code", "energy_above_hull_meV_per_atom": 15, "magnetic_order_without_4f_moments": "antiferromagnetic", "kind_of_order_is_decided_in_this_method": false}, "notes_on_the_results": {"notes": ["The Born charges, as means over directions and each element's atoms, are 4.10 for Dy, 1.94 for Fe, 2.65 for Ga and −2.41 for S. A line's dipole needn't follow from the mean Born charges, since their principal values run from 3.31 to 5.23 for Dy, from 1.49 to 2.82 for Fe and from −2.93 to −1.90 for S.", "The remaining notes are on the crystal's structure and ground state.", "The magnetic order is undecided, since the states that were compared may fill their orbitals differently.", "A distortion to a lower symmetry strains the crystal by up to 0.5% and shifts atoms by up to 0.04 Å, which is averaged out in the structure that is given.", "Without a U, the gap in r²SCAN of a compound with moments on an open d shell can be several times too narrow."]}, "run_times": {"this_property": ["Our DFT code, r²SCAN finite-difference Γ-point phonons with their ground state (24 atoms, 48 k-points, spin-polarised): 2.8 h on 16 vCPUs (Intel Xeon).", "Our DFT code, r²SCAN single point with Berry-phase polarisation, 73 runs (24 atoms, 96 k-points, spin-polarised): 78 s to 5.6 min each on 16 vCPUs (Intel Xeon), summing to 3.6 h.", "Our DFT code, HSE06 single point (24 atoms, 24 k-points, spin-polarised): 47 min on 16 vCPUs (Intel Xeon).", "Our DFT code, HSE06 DFPT permittivity and Born charges with their ground state (24 atoms, 24 k-points, spin-polarised): 3.6 h on 32 vCPUs (Intel Xeon).", "Together these used 228 vCPU-hours."]}}